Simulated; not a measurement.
{"material": "amorphous SiO₂/largely crystalline HfO₂ with an oxide layer of 75% Ba and 25% Cs", "family": "dipole layers between amorphous silica and largely crystalline hafnia", "design": {"dopant": "Ba", "codopant": "Cs", "share": 25}, "added_cations_1e14_per_cm2": {"Ba": 5.44, "Cs": 1.81}, "method": "Learned potentials made this structure. NEP89 quenched the two films, and PET-MAD relaxed them, and then, with every mass set to 25 u, melted the middle of the stack at 5000 K, held it at 3200 K for 4.5 ps, cooled it to 1400 K in 9 ps and then to 100 K, and relaxed it. r²SCAN at 500 eV (PAW, Γ point, dipole correction) then relaxed it for up to 12 steps, towards 0.12 eV/Å. Atoms tagged 0 stayed where the potentials put them, and those tagged 2 moved as one body. The undoped stacks' and crystalline oxides' values were calculated beforehand in the DFT code, with the same PAW files. A threshold shift is the vacuum step of a blank, which is the same stack with a layer of HfO₂, less this stack's.", "check_against_measurements": "This method missed its check: for six elements, differences between mean shifts were 0.32 V off, where 0.25 was allowed and predicting no change gives 0.44. That supports a large change's direction, and not its size. The other quantities are unchecked. No measured shift was compared for Ba. No measured shift was compared for Cs.", "limits": "There is no silicon channel, gate metal or fixed charge, and the layer was put at the interface by hand. The potentials have no explicit long-range electrostatics. PET-MAD's energies favour large dipoles more than r²SCAN's do, so it probably exaggerates differences between layers. The slab's free faces can set its gap. The melt's height is fixed by an assumed volume for each oxide, which the added thickness mostly repeats.", "note": "This is one small glass. Its step scatters from glass to glass by 0.6 to 1.2 V, depending on the layer, so only the mean of many is a prediction. A state's shares are as the DFT code divides it among the atoms, and another division would give other shares.", "zero_of_the_shifts": "The blank only adds HfO₂ to HfO₂, which should shift nothing, yet its vacuum step lies 0.26 ± 0.05 V from that of the stack with no layer, for an unknown cause. So the zero of these shifts is unsure by about that much, and those from the blank were mostly more negative than the measured ones.", "threshold_shift_of_all_cells_V": {"mean": -1.542, "standard_error": 0.089, "cells": 127, "mean_from_the_stack_with_no_layer": -1.273}, "r2SCAN": {"vacuum_step_hafnia_less_silica_eV": 0.555, "slab_gap_eV": 3.275, "highest_filled_state_shares": {"Si": 0.0, "O": 0.91, "Hf": 0.04, "Ba": 0.03, "Cs": 0.02}, "lowest_empty_state_shares": {"Si": 0.15, "O": 0.6, "Hf": 0.01, "Ba": 0.18, "Cs": 0.06}, "threshold_shift_V": -1.406, "largest_force_left_eV_per_angstrom": 0.33, "dopants": {"Ba": {"effective_coordination_number": 4.81, "oxygen_bond_angstrom": 2.64, "share_of_its_oxygens_on_Si": 0.5, "share_of_its_oxygens_on_Hf": 0.55}, "Cs": {"effective_coordination_number": 5.06, "oxygen_bond_angstrom": 2.965, "share_of_its_oxygens_on_Si": 0.4, "share_of_its_oxygens_on_Hf": 0.7}}, "Si_O_Si_bridges": 44, "oxygens_on_one_Si": 8, "O_O_bonds": 0}, "structure_from_the_learned_potentials": {"cell_angstrom": [10.5, 10.5, 30.0], "elements": "Si O Si O O O O O O Si O O O O Si Si O Si O Si O O O O Si O Si Si O O Si O O Si Si Si O O O Si O Si O O O Si Si Si Si O O O O O O O O O O O Si Si O O Si O O Si O O O O O O O Hf Hf O O Hf O O O Hf O O Hf O Hf O O Hf O Hf O O Hf Hf O O Hf O O Hf O O O O Hf Hf Hf O O O O O Hf O Hf O O O O O O O O Hf Hf O O O Hf Hf Hf O O O O O O Hf Hf O Ba Ba O O Cs O Ba Cs Ba Ba O O Ba O O", "tags": "000101000011010100011110011110011111011001010010000110010001110111100011112121111121212121212111112212112121222211122122222112111221221212221222111111111111111", "positions_angstrom": [[9.522, 5.212, 6.478], [1.116, 10.161, 7.689], [8.882, 2.516, 6.472], [1.781, 9.666, 11.15], [2.77, 6.05, 5.646], [5.824, 2.64, 13.744], [8.828, 3.955, 5.695], [6.67, 3.954, 9.044], [2.35, 8.626, 5.764], [1.227, 9.735, 6.099], [1.402, 4.426, 17.593], [8.495, 5.26, 17.0], [7.623, 1.512, 6.205], [3.981, 8.317, 10.016], [9.323, 7.994, 6.418], [3.379, 4.418, 9.219], [2.025, 3.406, 5.384], [4.542, 7.228, 8.929], [2.175, 1.933, 7.434], [2.887, 0.374, 11.106], [8.141, 2.706, 12.545], [0.79, 1.803, 9.608], [2.452, 1.835, 11.658], [5.944, 7.46, 8.11], [6.15, 8.318, 6.73], [3.99, 10.278, 12.142], [8.291, 6.371, 15.748], [10.127, 7.817, 9.554], [3.014, 0.516, 9.479], [8.635, 5.38, 7.846], [1.447, 2.0, 5.977], [8.826, 1.278, 10.484], [6.125, 2.169, 11.008], [7.006, 9.386, 12.192], [9.108, 2.678, 11.238], [1.41, 2.755, 10.794], [1.71, 0.561, 5.256], [4.272, 3.123, 9.511], [3.935, 8.767, 14.406], [3.375, 7.465, 6.214], [9.518, 6.581, 5.636], [6.631, 1.969, 12.573], [7.717, 8.217, 6.31], [4.272, 5.754, 9.602], [3.365, 7.484, 7.84], [2.111, 4.739, 6.36], [2.485, 8.235, 10.693], [8.258, 4.146, 8.821], [6.875, 0.624, 7.371], [3.033, 4.495, 7.655], [9.944, 7.774, 7.924], [6.745, 0.356, 12.862], [0.128, 2.954, 11.769], [5.924, 9.937, 6.823], [8.842, 2.826, 8.07], [9.814, 9.406, 9.928], [4.935, 7.755, 5.759], [0.576, 4.932, 6.858], [10.242, 9.147, 5.73], [1.269, 7.516, 9.934], [8.496, 10.33, 9.794], [5.796, 2.653, 9.497], [5.98, 1.523, 8.363], [9.345, 6.91, 10.591], [4.147, 8.733, 12.85], [8.825, 4.021, 10.344], [7.243, 9.67, 10.592], [1.67, 0.915, 8.587], [10.326, 1.927, 6.1], [8.086, 10.448, 8.216], [2.075, 4.119, 10.196], [2.972, 7.716, 12.19], [4.715, 1.867, 17.256], [10.172, 6.435, 19.029], [1.414, 4.711, 24.739], [1.468, 10.409, 19.41], [8.419, 6.156, 23.209], [10.415, 1.176, 18.912], [8.332, 6.239, 21.027], [10.334, 7.859, 20.484], [1.289, 3.527, 20.928], [1.426, 1.066, 21.112], [6.662, 2.32, 22.733], [10.188, 2.247, 20.558], [1.407, 2.267, 24.676], [1.397, 6.379, 20.994], [3.162, 3.563, 24.316], [1.591, 8.934, 20.851], [6.664, 3.57, 24.32], [2.85, 1.638, 18.935], [4.917, 9.961, 24.736], [3.171, 2.644, 20.709], [10.161, 7.563, 22.718], [3.442, 8.002, 20.425], [8.376, 1.531, 21.107], [5.243, 9.011, 20.226], [8.355, 5.406, 19.069], [4.828, 0.313, 18.621], [6.667, 10.29, 22.922], [8.42, 9.968, 24.734], [6.538, 2.35, 20.565], [3.167, 5.034, 22.924], [5.605, 9.8, 17.182], [6.77, 7.782, 20.66], [10.163, 10.289, 22.912], [4.637, 4.659, 17.386], [3.162, 2.313, 22.728], [9.688, 3.938, 19.572], [4.917, 0.904, 23.214], [10.167, 8.816, 24.302], [1.414, 0.901, 23.201], [10.156, 2.317, 22.722], [8.454, 8.788, 20.37], [3.094, 4.257, 19.448], [6.884, 3.972, 19.252], [8.415, 2.275, 24.685], [4.917, 6.152, 23.212], [3.582, 6.771, 18.915], [3.168, 8.815, 24.306], [6.677, 7.568, 22.727], [3.17, 7.561, 22.723], [3.169, 10.286, 22.915], [4.911, 4.713, 24.744], [3.159, 9.49, 18.815], [4.956, 6.498, 21.102], [1.416, 7.52, 24.671], [4.8, 1.195, 20.975], [3.106, 3.236, 17.43], [1.089, 4.946, 19.514], [8.426, 7.524, 24.684], [6.666, 5.04, 22.93], [2.546, 2.559, 15.714], [8.415, 0.908, 23.207], [1.416, 6.147, 23.205], [4.937, 5.21, 19.409], [4.91, 2.27, 24.689], [4.966, 3.706, 20.846], [4.922, 7.52, 24.682], [8.416, 4.718, 24.74], [10.166, 5.034, 22.92], [9.421, 6.2, 14.547], [6.672, 8.818, 24.312], [10.162, 3.564, 24.312], [1.418, 9.961, 24.726], [4.202, 0.893, 14.959], [8.377, 9.936, 17.996], [0.174, 9.006, 18.785], [5.681, 8.371, 12.369], [10.434, 3.3, 15.344], [6.869, 5.877, 15.047], [7.383, 5.947, 12.58], [1.241, 7.291, 16.715], [6.581, 3.451, 16.388], [10.459, 7.808, 12.888], [6.605, 6.618, 18.964], [8.195, 7.837, 16.386], [5.273, 7.467, 16.579], [6.643, 1.105, 19.051], [8.18, 8.569, 12.856]]}, "structure_after_r2SCAN": {"cell_angstrom": [10.5, 10.5, 30.0], "elements": "Si O Si O O O O O O Si O O O O Si Si O Si O Si O O O O Si O Si Si O O Si O O Si Si Si O O O Si O Si O O O Si Si Si Si O O O O O O O O O O O Si Si O O Si O O Si O O O O O O O Hf Hf O O Hf O O O Hf O O Hf O Hf O O Hf O Hf O O Hf Hf O O Hf O O Hf O O O O Hf Hf Hf O O O O O Hf O Hf O O O O O O O O Hf Hf O O O Hf Hf Hf O O O O O O Hf Hf O Ba Ba O O Cs O Ba Cs Ba Ba O O Ba O O", "tags": "000101000011010100011110011110011111011001010010000110010001110111100011112121111121212121212111112212112121222211122122222112111221221212221222111111111111111", "positions_angstrom": [[9.522, 5.212, 6.478], [1.116, 10.161, 7.689], [8.882, 2.516, 6.472], [1.79, 9.724, 11.132], [2.77, 6.05, 5.646], [5.903, 2.882, 13.649], [8.828, 3.955, 5.695], [6.67, 3.954, 9.044], [2.35, 8.626, 5.764], [1.227, 9.735, 6.099], [1.844, 5.008, 17.251], [8.945, 5.823, 16.698], [7.623, 1.512, 6.205], [3.97, 8.3, 10.017], [9.323, 7.994, 6.418], [3.393, 4.426, 9.216], [2.025, 3.406, 5.384], [4.542, 7.228, 8.929], [2.175, 1.933, 7.434], [2.908, 0.415, 11.062], [8.225, 2.702, 12.535], [0.81, 1.83, 9.593], [2.49, 1.878, 11.616], [5.944, 7.46, 8.11], [6.15, 8.318, 6.73], [4.036, 10.345, 12.058], [8.754, 6.775, 15.356], [10.119, 7.826, 9.57], [3.03, 0.523, 9.438], [8.635, 5.38, 7.846], [1.447, 2.0, 5.977], [8.865, 1.287, 10.465], [6.168, 2.211, 10.99], [6.964, 9.499, 12.179], [9.155, 2.682, 11.22], [1.436, 2.793, 10.773], [1.71, 0.561, 5.256], [4.272, 3.12, 9.492], [3.844, 9.02, 14.386], [3.375, 7.465, 6.214], [9.518, 6.581, 5.636], [6.681, 2.076, 12.552], [7.717, 8.217, 6.31], [4.301, 5.747, 9.577], [3.365, 7.484, 7.84], [2.111, 4.739, 6.36], [2.47, 8.26, 10.719], [8.258, 4.146, 8.821], [6.875, 0.624, 7.371], [3.033, 4.495, 7.655], [9.944, 7.774, 7.924], [6.705, 0.463, 12.88], [0.167, 2.976, 11.75], [5.924, 9.937, 6.823], [8.842, 2.826, 8.07], [9.789, 9.414, 9.928], [4.935, 7.755, 5.759], [0.576, 4.932, 6.858], [10.242, 9.147, 5.73], [1.261, 7.559, 9.937], [8.477, 10.342, 9.801], [5.799, 2.657, 9.492], [5.98, 1.523, 8.363], [9.293, 6.891, 10.514], [4.144, 8.846, 12.85], [8.858, 4.014, 10.32], [7.164, 9.78, 10.571], [1.67, 0.915, 8.587], [10.326, 1.927, 6.1], [8.086, 10.448, 8.216], [2.084, 4.161, 10.178], [2.981, 7.803, 12.218], [5.086, 2.325, 16.914], [10.607, 7.019, 18.686], [1.855, 5.304, 24.358], [1.908, 11.001, 19.024], [8.86, 6.749, 22.827], [10.846, 1.763, 18.512], [8.761, 6.842, 20.656], [10.771, 8.461, 20.111], [1.723, 4.114, 20.571], [1.855, 1.65, 20.726], [7.103, 2.914, 22.352], [10.626, 2.824, 20.184], [1.848, 2.861, 24.295], [1.884, 7.002, 20.595], [3.604, 4.157, 23.934], [2.018, 9.542, 20.478], [7.105, 4.164, 23.938], [3.214, 2.237, 18.574], [5.358, 10.555, 24.354], [3.596, 3.217, 20.339], [10.602, 8.156, 22.336], [3.843, 8.558, 20.072], [8.817, 2.095, 20.718], [5.659, 9.581, 19.868], [8.801, 5.983, 18.745], [5.324, 0.812, 18.303], [7.108, 10.883, 22.541], [8.861, 10.561, 24.352], [6.986, 2.914, 20.187], [3.608, 5.628, 22.542], [6.145, 10.24, 16.922], [7.197, 8.362, 20.285], [10.604, 10.883, 22.53], [5.08, 5.16, 17.057], [3.603, 2.906, 22.346], [10.132, 4.513, 19.205], [5.358, 1.498, 22.832], [10.608, 9.41, 23.92], [1.856, 1.495, 22.819], [10.596, 2.91, 22.34], [8.877, 9.366, 19.938], [3.535, 4.836, 19.102], [7.319, 4.559, 18.917], [8.856, 2.868, 24.304], [5.358, 6.746, 22.831], [4.006, 7.334, 18.552], [3.609, 9.409, 23.924], [7.118, 8.162, 22.345], [3.611, 8.155, 22.342], [3.61, 10.879, 22.534], [5.352, 5.307, 24.362], [3.594, 10.076, 18.416], [5.391, 7.076, 20.718], [1.857, 8.113, 24.29], [5.257, 1.755, 20.538], [3.512, 3.767, 17.101], [1.535, 5.534, 19.167], [8.867, 8.118, 24.302], [7.107, 5.634, 22.548], [2.875, 3.053, 15.43], [8.856, 1.502, 22.826], [1.857, 6.741, 22.823], [5.382, 5.752, 19.083], [5.351, 2.864, 24.308], [5.405, 4.262, 20.496], [5.363, 8.114, 24.3], [8.857, 5.312, 24.359], [10.606, 5.628, 22.538], [9.683, 6.239, 14.076], [7.113, 9.411, 23.93], [10.603, 4.158, 23.93], [1.859, 10.555, 24.345], [4.332, 1.192, 14.832], [8.853, 10.463, 17.593], [0.632, 9.574, 18.39], [5.68, 8.464, 12.423], [10.738, 3.659, 15.331], [7.223, 6.458, 14.87], [7.712, 6.085, 12.365], [1.75, 7.807, 16.406], [6.99, 3.858, 16.206], [10.521, 8.488, 13.306], [7.051, 7.203, 18.581], [9.175, 8.325, 15.628], [5.566, 7.902, 16.303], [7.128, 1.736, 18.602], [8.213, 8.737, 12.739]]}, "run_times": ["melt and quench of 2 cells with the learned potential PET-MAD, 64 runs (159 atoms): 1,975 to 6,452 s each on 4 vCPUs (AMD EPYC, Intel Xeon).", "r²SCAN relaxation, 127 runs (159 atoms): 155 to 1,009 s each on 16 vCPUs (AMD EPYC, Intel Xeon).", "HSE06 single point, 4 runs (159 atoms): 439 to 896 s each on 16 vCPUs (AMD EPYC, Intel Xeon).", "r²SCAN relaxation (159 atoms): 468 s on 16 vCPUs (AMD EPYC)."]}